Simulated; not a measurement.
{"formula": "Sc2MnFe5B2", "space_group": "P4/mbm", "property": "magnetic ground state among collinear orders", "method": {"name": "r²SCAN", "program": "dft", "known_error": "On metals of V to Ni other than oxides and halides in our tests, it told rightly whether a magnet has a net moment or is an antiferromagnet in 82 of 96, made strong magnets' net moments 14% too large on average, and gave moments to 13 of 22 that have no magnetic order. Its competing phases and elements may have used any of our builds. Put on one zero, their energies agreed within 0.13 meV per atom in nine of ten, but about one magnetic run in fifty ended in another state."}, "notes": ["The moments are spins alone, and a site's is that within a sphere whose radius is about 0.4 of its atom's shortest bond.", "A label such as Fe1 counts that element's sites, in the structure's order.", "Moments that are too large can reverse the polarisation's sign, as they do in iron.", "r²SCAN puts the magnetic metals Cr, Fe and Co too low in energy beside many of their compounds, so one that has been made can seem unstable, most of all where that element is among its competing phases.", "In our tests r²SCAN made most magnetic metals' net moments too large, a few by over half. A weak moment can be several times too large, and even a large one may not be real."], "caution": "Some of these results are doubtful; see the notes after them.", "values": {"magnetic_order": "ferromagnetic", "kind_of_order_is_decided_in_this_method": true, "net_moment_μB_per_formula_unit": 11.93, "magnetisation_T": 1.16, "site_moments_μB": {"Sc": -0.38, "Mn": 3.21, "Fe1": 1.61, "Fe2": 2.3, "B": -0.17}, "spin_polarisation_at_fermi_level_percent": -44}, "structure": {"cell": {"a": 8.765, "c": 3.115}, "sites": [["Sc", "4g", 0.1716, 0.6716, 0], ["Mn", "2a", 0, 0, 0], ["Fe", "2c", 0, 0.5, 0.5], ["Fe", "8j", 0.0682, 0.2176, 0.5], ["B", "4g", 0.377, 0.877, 0]], "relaxed_in": "r²SCAN", "starting_structure": "a calculated one from the Alexandria database"}, "ground_state": {"method": "r²SCAN", "program": "dft", "energy_above_hull_meV_per_atom": 165}, "notes_on_the_results": {"notes": ["By their coarse meshes of k-points, the list's energies can be several meV off.", "The polarisation is averaged over about 0.1 eV, and is negative since it favours the minority spin.", "The opposed moments on Sc are too small to count in the order's name, and over 0.5 μB they would make it ferrimagnetic.", "This is the lowest state found from 27 collinear starts. The list's distances and energies, per Mn or Fe atom, are from rougher runs with fewer k-points, on the structure relaxed from parallel spins. With the two compared states relaxed and with the full k-points, the best other state lies 29 meV per Mn or Fe atom higher. The list leaves out further states, from +49 up."]}}